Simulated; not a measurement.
{"formula": "C7H12O10SZn", "space_group": "Cc", "property": "spin–orbit splittings at the band edges", "method": {"name": "r²SCAN with spin–orbit coupling", "program": "dft", "known_error": "In our tests on 11 semiconductors with no atom heavier than tellurium, r²SCAN's split-off energies were typically 5% under the measured ones (in Carrier and Wei, arXiv:cond-mat/0403409), while its gaps are usually too narrow, and its spin splittings have had only one test against measurement (Sakano et al., arXiv:1205.3005)."}, "notes": ["The bands, and so the gap, were made self-consistent with spin–orbit coupling, with no atom moved.", "The remaining notes are on the crystal's structure and ground state.", "The gap in r²SCAN+rVV10 is typically 20 to 30% too narrow, by our tests."], "values": {"r²SCAN_gap_without_the_coupling_eV": 3.5, "r²SCAN_gap_with_the_coupling_eV": 3.5, "valence_top_at": "Γ", "conduction_bottom_at": "Γ", "valence_spin_splitting_meV": 0, "valence_spin_splitting_coefficient_α_eV_Å": "under 0.05", "conduction_spin_splitting_meV": 0, "conduction_spin_splitting_coefficient_α_eV_Å": "under 0.05"}, "structure": {"cell": {"a": 10.362, "b": 16.147, "c": 6.982, "beta": 94.62}, "sites": [["Zn", "4a", -0.0032, 0.1059, -0.0024], ["H", "4a", 0.0701, 0.392, 0.0202], ["H", "4a", 0.1013, 0.2476, 0.1181], ["H", "4a", 0.1018, 0.2501, 0.8906], ["H", "4a", 0.1604, 0.4686, 0.5793], ["H", "4a", 0.2544, 0.1365, 0.3063], ["H", "4a", 0.2805, 0.3306, 0.3217], ["H", "4a", 0.2949, 0.1383, 0.8708], ["H", "4a", 0.2904, 0.3446, 0.7], ["H", "4a", 0.3916, 0.4561, 0.8938], ["H", "4a", 0.3964, 0.3103, 0.2004], ["H", "4a", 0.4164, 0.3214, 0.8214], ["H", "4a", 0.4571, 0.4608, 0.1028], ["C", "4a", 0.0113, 0.4462, 0.9866], ["C", "4a", 0.0609, 0.4756, 0.5201], ["C", "4a", 0.1706, 0.0022, 0.2787], ["C", "4a", 0.3049, 0.0059, 0.8651], ["C", "4a", 0.3562, 0.0848, 0.9015], ["C", "4a", 0.3839, 0.0644, 0.4063], ["C", "4a", 0.4829, 0.0938, 0.976], ["O", "4a", 0.0975, 0.0607, 0.7649], ["O", "4a", 0.102, 0.2137, 0.0023], ["O", "4a", 0.1293, 0.2927, 0.3434], ["O", "4a", 0.133, 0.309, 0.6883], ["O", "4a", 0.1346, 0.0737, 0.2183], ["O", "4a", 0.3421, 0.1416, 0.3735], ["O", "4a", 0.3642, 0.3516, 0.2872], ["O", "4a", 0.3805, 0.3626, 0.7281], ["O", "4a", 0.4034, 0.4924, 0.006], ["O", "4a", 0.4448, 0.2523, 0.0081], ["S", "4a", 0.051, 0.3075, 0.5068]], "relaxed_in": "r²SCAN+rVV10", "starting_structure": "a measured one from the Crystallography Open Database"}, "ground_state": {"method": "r²SCAN+rVV10", "program": "dft", "energy_above_hull_meV_per_atom": 108, "magnetic_order": "none"}, "notes_on_the_results": {"notes": ["Without the coupling, neither edge is a threefold level that lies clear of the other bands, so no split-off energy is given.", "Spins at the valence edge: the band's two branches lie within 1 meV of each other. Near Γ they have no splitting that is linear in k, or one with a coefficient under 0.05 eV Å.", "Spins at the conduction edge: the band's two branches lie within 1 meV of each other. Near Γ they have no splitting that is linear in k, or one with a coefficient under 0.05 eV Å."]}, "run_times": {"this_property": ["r²SCAN single point, 2 runs (62 atoms): 13 s (24 k-points) and 24 s (72 k-points) on 16 vCPUs (AMD EPYC).", "r²SCAN single point with band energies, 2 runs (62 atoms, 24 k-points): 22 s (bands at 19 k-points) and 45 s (bands at 60 k-points) on 16 vCPUs (AMD EPYC).", "r²SCAN+SOC single point with band energies (62 atoms, 24 k-points, with a search for the band edges over many further k-points): 2.3 min on 16 vCPUs (AMD EPYC).", "Together these used 64 vCPU-minutes."]}}